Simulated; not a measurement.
{"formula": "Sr6AmO8", "space_group": "Fm-3m", "property": "electric field gradients and quadrupole couplings", "method": {"name": "r²SCAN", "program": "dft", "known_error": "In our tests on 74 crystals, none a known magnet or with a U, 83 quadrupole couplings lay typically 10% from the measured ones, but small ones can be far off, and in four salts with nearly degenerate d orbitals Fe's Mössbauer splittings were mostly 1.6 to 3 times too large."}, "notes": ["The gradients are for atoms at rest. Vzz is the tensor's principal value of largest size. A coupling is the size of eQVzz/h, for the isotope's tabulated quadrupole moment Q (Stone, IAEA, INDC(NDS)-0833, 2021). A site's number counts its element's sites in the structure's order.", "Spin–orbit coupling is left out, which can move the gradients at and beside Am. In our tests it moved some heavy elements' by next to nothing, and Bi's in Bi₂Se₃ by over half.", "The remaining notes are on the crystal's structure and ground state.", "Nearly all the compounds of Am from which the hull is built are copies of like elements' compounds, so a missing competing phase is likelier than usual.", "A partly filled 5f shell has several states in r²SCAN, and a calculation can end in one that is up to 0.1 eV per atom above the lowest, with another gap and another ranking of the magnetic orders. In our tests against measurement, r²SCAN bound trivalent americium too weakly, by about 0.8 eV for each Am atom, and tetravalent by 0.4. So it can make americium divalent where it really isn't.", "r²SCAN puts the filled 5f levels of americium too high and the empty ones too low, so the real gap may be much wider than r²SCAN's, as it was by 1.5 to 2 eV in our tests of three dioxides.", "r²SCAN can choose the wrong magnetic order, or give one to a crystal that really has none."], "caution": "Some of these results are doubtful; see the notes after them.", "structure": {"cell": {"a": 10.257}, "sites": [["Sr", "24d", 0, 0.25, 0.25], ["Am", "4a", 0, 0, 0], ["O", "8c", 0.25, 0.25, 0.25], ["O", "24e", 0.2186, 0, 0]], "relaxed_in": "r²SCAN", "starting_structure": "a guess, made by putting other elements into another crystal's structure, with its cell estimated from like compounds, by learned potentials and a fit to DFT's volumes"}, "values": {"sites": {"Sr": {"Vzz_1e21_V_per_m2": 5.57, "asymmetry": 0.93, "isotope": "87Sr", "quadrupole_coupling_size_MHz": 41.1, "highest_NQR_line_MHz": 6.34}, "Am": {"Vzz_1e21_V_per_m2": null}, "O1": {"Vzz_1e21_V_per_m2": 0.51, "asymmetry": 0.0, "Vzz_axis": "along ⟨100⟩ (towards a neighbouring Sr)", "isotope": "17O", "quadrupole_coupling_size_MHz": 0.316, "highest_NQR_line_MHz": 0.095}, "O2": {"Vzz_1e21_V_per_m2": 1.69, "asymmetry": 0.05, "Vzz_axis": "along ⟨100⟩ (towards a neighbouring Am)", "isotope": "17O", "quadrupole_coupling_size_MHz": 1.05, "highest_NQR_line_MHz": 0.314}}}, "ground_state": {"method": "r²SCAN", "program": "dft", "energy_above_hull_meV_per_atom": 39, "magnetic_order": "ferromagnetic"}, "notes_on_the_results": {"notes": ["In 10²¹ V/m², Vzz comes out as −6.31 (asymmetry 0.00) at Am. That isn't given as a value, since the f shell may be partly filled, and this calculation can't be relied on for which of its orbitals are filled.", "By Löwdin's projections, O1's p orbital along the axis of Vzz holds 1.66 electrons, and the two across it 1.67 each on average; O2's p orbital along the axis of Vzz holds 1.60 electrons, and the two across it 1.66 each on average. These counts move charge from anions to cations, so they compare only between sites with like neighbours, and to about 0.03 electron. In our tests an imbalance of under 0.2 electron followed the gradient poorly.", "The structure's symmetry would allow no gradient at O1, but the calculated crystal lies slightly off that symmetry, by too little to be shown.", "The gradients are those of the magnetic state, whose order, uneven filling of the orbitals or slight distortion can give a site a gradient or an asymmetry that the structure's symmetry forbids. Where it makes a site's atoms differ, the largest is given. Vzz runs from −0.54 to +1.69 at O2. An NQR line leaves out the hyperfine field of that order, which would split it.", "Where the asymmetry is near 1, Vzz's sign and axis say little.", "The remaining notes are on the crystal's structure and ground state.", "The ground state's moments on americium are the spins alone, without the orbital moments that spin–orbit coupling brings. The real moments on americium, and their order, may be quite different, or they may vanish.", "A distortion to a lower symmetry strains the crystal by up to 0.7% and shifts atoms by up to 0.05 Å, which is averaged out in the structure that is given."]}, "run_times": {"this_property": ["r²SCAN single point with electric field gradients (15 atoms, 5×5×5 k-mesh, spin-polarised): 35 s on 4 vCPUs (Intel Xeon).", "r²SCAN single point (15 atoms, 5×5×5 k-mesh, spin-polarised): 47 s on 4 vCPUs (Intel Xeon).", "Together these used 5.5 vCPU-minutes."]}}